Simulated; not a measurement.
{"formula": "Sr2Ir3PdSi4", "space_group": "P-4m2", "property": "Bader charges", "method": {"name": "r²SCAN, with Bader's analysis of the density", "program": "our DFT code", "known_error": "In our tests on over 100 crystals, our DFT code's and VASP's mean charges of an element differed by 0.01 e in the median, and by about 0.3 e at most, in perchlorates, where our DFT code's match a calculation with all the electrons."}, "notes": ["Sites are numbered by element in the order of the structure's list, and are given only where an element's atoms differ by 0.05 e or more.", "A Bader charge is not an oxidation state: in a salt it's usually smaller, and in an alloy it also counts how the atoms share the space.", "Our own script averages the atoms' charges, and gives any maximum of the density on a bond between two like atoms of a non-metal or metalloid to those atoms.", "Electrons between the atoms, as in an electride, count as an atom's unless the density has a maximum there.", "The values leave out spin–orbit coupling."], "values": {"mean_charges_e": {"Sr": 1.38, "Ir": -1.73, "Pd": -0.66, "Si": 0.77}, "charges_of_unlike_sites_e": {"Ir1": -1.4, "Ir2": -1.89, "Si1": 0.92, "Si2": 0.93, "Si3": 0.62}, "mean_basin_volumes_Å3": {"Sr": 16.3, "Ir": 24.9, "Pd": 19.1, "Si": 12.9}}, "structure": {"cell": {"a": 4.236, "c": 9.923}, "sites": [["Sr", "2g", 0, 0.5, 0.2538], ["Ir", "1a", 0, 0, 0], ["Ir", "2g", 0, 0.5, 0.6244], ["Pd", "1b", 0.5, 0.5, 0], ["Si", "1c", 0.5, 0.5, 0.5], ["Si", "1d", 0, 0, 0.5], ["Si", "2g", 0, 0.5, 0.8732]], "relaxed_in": "r²SCAN", "starting_structure": "a calculated one from the Alexandria database"}, "ground_state": {"method": "r²SCAN", "program": "our DFT code", "energy_above_hull_meV_per_atom": 84, "magnetic_order": "none"}, "run_times": {"this_property": ["Our DFT code, r²SCAN single point with Bader charges (10 atoms, 486 k-points): 41 s on 4 vCPUs (AMD EPYC)."]}}